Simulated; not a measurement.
{"formula": "C8H28Cl8N4O2Sn", "space_group": "P-1", "property": "relaxed structure and formation energy", "method": {"name": "r²SCAN+rVV10", "program": "dft", "known_error": "On molecular and organic crystals with hydrogen in our tests, none with a Hubbard U, it put 14 formation energies 0.1 eV per atom below their measured enthalpies, and made volumes 5% too small, on average. Its competing phases and elements may have used any of our builds. Put on one zero, their energies agreed within 0.13 meV per atom in nine of ten, but about one magnetic run in fifty ended in another state."}, "notes": ["The values with spin–orbit coupling rest on a further run, with no atom moved. All the others leave it out.", "The hull is built from a list of measured and predicted phases of these elements, in the same method. Most of those were relaxed by a learned potential and then loosely by DFT, which in a few left the potential's cell as it was.", "The formation energy leaves out zero-point energy, which matters with so much hydrogen, and in our tests those of compounds rich in N–H bonds lay 0.06 to 0.19 eV per atom below their measured enthalpies.", "The cohesive energy is relative to free atoms, and not to free molecules.", "An organic compound can lie far above the hull and still keep, since its bonds change only over high barriers.", "The groups are judged by their atoms' distances, and leave out bonds to metals.", "A label such as N1 counts that element's sites, in the structure's order.", "Our list of phases has no other structure of this formula, so none was compared.", "In a crystal of molecules, the gap in r²SCAN+rVV10 was typically 35 to 45% narrower than by G₀W₀ in our tests."], "values": {"formation_energy_eV_per_atom": -0.55, "energy_above_hull_meV_per_atom": 93, "cohesive_energy_eV_per_atom": 3.8, "band_gap_eV": 3.62, "gap_is_direct": false, "least_direct_gap_eV": 3.69, "density_g_per_cm3": 1.98, "volume_Å3_per_atom": 10.1, "magnetic_order": "none", "formation_energy_with_spin_orbit_eV_per_atom": -0.55, "band_gap_with_spin_orbit_eV": 3.62, "least_direct_gap_with_spin_orbit_eV": 3.68, "covalent_groups_of_non_metals_per_formula_unit": {"C8H24N4": 1, "H2O": 2}, "dimensions_of_bonding": 0, "is_polar": false, "nearest_neighbours_Å": {"H–O": 0.97, "N–H": 1.03, "H–C": 1.09, "H–Cl": 2.07, "Sn–Cl": 2.45}, "neighbours": {"N1": "1 H at 1.05 Å and 3 C at 1.50 Å", "N2": "3 H (2 at 1.03 and 1 at 1.04 Å) and 1 C at 1.48 Å", "H1, H2, H5, H9, H11, H12, H13 and H14": "1 C at 1.09 Å", "H3": "1 O at 0.98 Å, facing 1 Cl at 2.08 Å (O–H···Cl 174°)", "H4": "1 O at 0.97 Å, facing 1 Cl at 2.31 Å (O–H···Cl 149°)", "H6": "1 N at 1.04 Å, facing 1 O at 1.77 Å (N–H···O 151°)", "H7": "1 N at 1.03 Å, facing 1 Cl at 2.30 Å (N–H···Cl 167°)", "H8": "1 N at 1.05 Å, facing 1 Cl at 2.07 Å (N–H···Cl 157°)", "H10": "1 N at 1.03 Å, facing 1 Cl at 2.56 Å (N–H···Cl 132°)", "Sn": "6 Cl (4 at 2.45 and 2 at 2.46 Å) [SnCl₆ octahedron]", "C1, C2, C3 and C4": "2 H at 1.09 Å (108 to 110° apart), 1 N at 1.48 to 1.50 Å and 1 C at 1.51 to 1.52 Å (N–C–C 110 to 111°)", "O": "2 H at 0.97 and 0.98 Å (105° apart)", "Cl1 and Cl3": "1 Sn at 2.45 Å", "Cl2": "1 H at 2.30 Å (bonded to another atom) and 1 Sn at 2.46 Å", "Cl4": "2 H at 2.07 and 2.08 Å (94° apart)"}, "lowest_mixture_of_other_formulas": [{"formula": "NH4Cl", "space_group": "P-43m", "share_of_atoms": 0.294, "formation_energy_eV_per_atom": -0.706, "structure_is_from": "the Materials Project"}, {"formula": "(NH4)2SnCl6", "space_group": "Fm-3m", "share_of_atoms": 0.25, "formation_energy_eV_per_atom": -0.899, "structure_is_from": "the Materials Project"}, {"formula": "CH4", "space_group": "I-43m", "share_of_atoms": 0.196, "formation_energy_eV_per_atom": -0.258, "structure_is_from": "the Materials Project"}, {"formula": "SnCl4·8H2O", "space_group": "C2/c", "share_of_atoms": 0.142, "formation_energy_eV_per_atom": -1.125, "structure_is_from": "the Materials Project"}, {"formula": "C", "share_of_atoms": 0.118}], "energy_above_that_mixture_meV_per_atom": 93}, "structure": {"cell": {"a": 6.899, "b": 7.24, "c": 11.872, "alpha": 94.05, "beta": 100.26, "gamma": 116.38}, "sites": [["N", "2i", 0.2239, 0.1121, 0.5756], ["N", "2i", 0.2961, 0.6218, 0.1601], ["H", "2i", 0.0328, 0.9003, 0.348], ["H", "2i", 0.0715, 0.926, 0.6958], ["H", "2i", 0.1204, 0.5941, 0.395], ["H", "2i", 0.1082, 0.5776, 0.6764], ["H", "2i", 0.0996, 0.3004, 0.4975], ["H", "2i", 0.1654, 0.546, 0.1998], ["H", "2i", 0.2416, 0.6791, 0.091], ["H", "2i", 0.2846, 0.0081, 0.5529], ["H", "2i", 0.3015, 0.2673, 0.4347], ["H", "2i", 0.3406, 0.5158, 0.1265], ["H", "2i", 0.3306, 0.3739, 0.7046], ["H", "2i", 0.4025, 0.1027, 0.8024], ["H", "2i", 0.4146, 0.8852, 0.2871], ["H", "2i", 0.4763, 0.6103, 0.3808], ["Sn", "1a", 0, 0, 0], ["C", "2i", 0.0232, 0.9898, 0.6218], ["C", "2i", 0.1553, 0.189, 0.4697], ["C", "2i", 0.4053, 0.2887, 0.6654], ["C", "2i", 0.4835, 0.7968, 0.2457], ["O", "2i", 0.0309, 0.5346, 0.3152], ["Cl", "2i", 0.1955, 0.3062, 0.9118], ["Cl", "2i", 0.1992, 0.8249, 0.9284], ["Cl", "2i", 0.2951, 0.1642, 0.1783], ["Cl", "2i", 0.3348, 0.7467, 0.5561]], "relaxed_in": "r²SCAN+rVV10", "before_relaxation": {"source": "a measured one from the Crystallography Open Database", "space_group": "P-1", "cell": {"a": 7.086, "b": 7.327, "c": 12.162, "alpha": 93.61, "beta": 101.36, "gamma": 117.02}, "sites": [["N", "2i", 0.2218, 0.1056, 0.5767], ["N", "2i", 0.3031, 0.6317, 0.1607], ["H", "2i", 0.0277, 0.9078, 0.3582], ["H", "2i", 0.0561, 0.939, 0.6864], ["H", "2i", 0.079, 0.568, 0.3794], ["H", "2i", 0.096, 0.561, 0.703], ["H", "2i", 0.1187, 0.2849, 0.4884], ["H", "2i", 0.1968, 0.5662, 0.195], ["H", "2i", 0.2549, 0.6822, 0.1035], ["H", "2i", 0.262, 0.016, 0.56], ["H", "2i", 0.2909, 0.2482, 0.4404], ["H", "2i", 0.3432, 0.5426, 0.1338], ["H", "2i", 0.3519, 0.3639, 0.6995], ["H", "2i", 0.3979, 0.1136, 0.7956], ["H", "2i", 0.4469, 0.8943, 0.2786], ["H", "2i", 0.4824, 0.6302, 0.3709], ["Sn", "1a", 0, 0, 0], ["C", "2i", 0.0205, 0.9942, 0.6195], ["C", "2i", 0.1631, 0.1818, 0.4703], ["C", "2i", 0.4064, 0.2808, 0.665], ["C", "2i", 0.4933, 0.8044, 0.2435], ["O", "2i", 0.0368, 0.5237, 0.3102], ["Cl", "2i", 0.1879, 0.3027, 0.9147], ["Cl", "2i", 0.194, 0.8327, 0.9325], ["Cl", "2i", 0.2892, 0.1643, 0.1748], ["Cl", "2i", 0.3214, 0.7402, 0.5534]]}}, "measured": ["Measured at 295 K: a = 7.086 Å, b = 7.327 Å, c = 12.162 Å, α = 93.61°, β = 101.36° and γ = 117.02° (Bouchene et al., Acta Crystallographica E, 2018; COD 2242351). The relaxed volume is 5.1% smaller. In the measured cell, the relaxed fractional coordinates put every atom but H within 0.13 Å of its measured place, and every H within 0.37 Å. A measured place of H is often rough, above all where it was found with X-rays, which hardly see H and put it too near the atom that it is bonded to."], "notes_on_the_results": {"notes": ["DFT reaches this structure both by itself and after a learned potential has taken the relaxation's first steps. No distortion of lower symmetry was looked for, except any that an order of spins or orbitals brings, so the crystal may be unstable against one.", "Its volume ends 5% smaller than in the measured structure from which it began. The calculation leaves out thermal and zero-point expansion.", "The strongest bonds, judged by their lengths, form separate C₈H₂₄N₄, SnCl₆ and H₂O groups and single Cl atoms, and the shortest contact between those is H–O at 1.77 Å. Between atoms other than H it is N–O at 2.73 Å.", "The formation energy is relative to N₂ molecules, H₂ molecules, grey Sn, graphite, O₂ molecules and Cl₂ molecules.", "No moments survive from a start with parallel spins.", "The band gap is indirect, from the zone-boundary point k = (0.5, 0, −0.5) to Γ. The least direct gap lies at a point near k = (−0.13, 0.01, 0.18). Here k is in the reciprocal axes of the conventional cell."]}, "run_times": {"relaxation_and_ground_state": ["The learned potential PET-MAD, first guess at the structure, which DFT may not use (51 atoms): 26 s on 4 vCPUs (Intel Xeon).", "r²SCAN+rVV10 single point, 3 runs (51 atoms, 18 k-points): from 9 s to 11 s (spin-polarised) on 16 vCPUs (AMD EPYC), summing to 30 s.", "r²SCAN+rVV10 relaxation, 3 runs (51 atoms): from 15 s (18 k-points, 8 steps) to 22 s (18 k-points, 11 steps) on 16 vCPUs (AMD EPYC), summing to 57 s.", "r²SCAN+rVV10 single point with band energies, 3 runs (51 atoms, 24 k-points): from 10 s (bands at 30 k-points) to 24 s (bands at 88 k-points) on 16 vCPUs (AMD EPYC), summing to 46 s.", "r²SCAN+rVV10+SOC single point with band energies (51 atoms, 18 k-points, bands at 13 k-points): 20 s on 16 vCPUs (AMD EPYC).", "Together these used 43 vCPU-minutes."]}}